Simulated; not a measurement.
{"formula": "Al2(CN2)3", "space_group": "R-3c", "property": "point defect", "of": {"defect": "Mg on Al's site"}, "method": {"name": "r²SCAN supercell at one k-point, searched from several starting structures in PBEsol, corrected for its size, and set against HSE06's band edges", "program": "VASP 6.6.1, with our DFT code for the band edges and the permittivity, and pydefect 0.10.1 for the correction", "known_error": "Twenty-four acceptors' levels were 0.26 eV from measured ones on average, and mostly too deep, and localised holes were up to 0.8 eV too deep; formation energies were 0.5 eV off for Schottky and Frenkel pairs, nearly all in halides, and a like calculation of neutral oxygen vacancies was 0.8 eV off."}, "notes": ["Charges from +1 to −1 were calculated, in a supercell of 88 atoms whose images lie 10.9 Å apart. There, at one mean-value k-point, away from Γ, VASP relaxed eight defect structures with PBEsol, and then, with r²SCAN, the best at each charge that the defect held. A relaxation stops, often at its first step in the second functional, once it is predicted to gain under 4 meV more in the first or 8 meV in the second, and that gain is counted. One that runs out of steps may have up to 50 meV left. The size correction (after Kumagai and Oba) uses a static permittivity of 5.9 to 14.1 by axis.", "The remaining notes are on the crystal's structure and ground state.", "The gap in r²SCAN is typically 20 to 30% too narrow, by our tests."], "caution": "Some of these results are doubtful; see the notes after them.", "values": {"host_band_gap_eV": 4.17, "stable_charges": [0, -1], "further_charges_may_be_stable": true, "transition_levels": [{"charges": "0/-1", "above_valence_band_eV": 0.99, "below_conduction_band_eV": 3.18, "kind": "hole localised at the defect"}], "formation_energy_with_fermi_level_at_valence_band_top_eV": {"0": 1.56, "-1": 2.55}, "formation_energy_with_fermi_level_in_mid_gap_eV": 0.47, "growth_for_these_energies": {"chemical_potentials_from_elements_at_0_K_eV": {"Mg": -3.02, "Al": -3.26}, "in_equilibrium_with": ["the phases into which the crystal would decompose, in its place", "elemental C", "solid AlN from the Materials Project", "solid MgCN₂ from the Materials Project"]}, "unpaired_electrons": {"0": 1, "-1": 0}, "capture_of_a_carrier": {"charge_before": 0, "captures": "electron", "zero_phonon_line_eV": 3.18, "relaxation_energy_eV": 0.67, "mean_phonon_energy_meV": 74, "huang_rhys_factor": 9.1, "classical_barrier_to_nonradiative_capture_eV": 2.35, "emission_peak_if_radiative_eV": 2.51, "emission_width_at_300_K_eV": 0.56}}, "structure": {"cell": {"a": 5.429, "c": 27.472}, "sites": [["Al", "12c", 0, 0, 0.1652], ["C", "18e", 0.3137, 0, 0.25], ["N", "36f", 0.001, 0.3874, 0.54]], "relaxed_in": "r²SCAN", "starting_structure": "a calculated one from the Alexandria database"}, "ground_state": {"method": "r²SCAN", "program": "our DFT code", "energy_above_hull_meV_per_atom": 70, "magnetic_order": "none"}, "notes_on_the_results": {"notes": ["Aligned by the mean electrostatic potential, HSE06's valence-band top lies 0.54 eV below r²SCAN's, and its conduction-band bottom 0.23 eV above r²SCAN's, whose gap is 3.41 eV with the supercell's settings. Unless it is said below, a deep level stays put while those edges move, so its depth changes by that edge's shift.", "At the level (0/−1) the hole is localised on and around one N (one with 2 Al and 1 C neighbours). Its energy is taken from the orbital that it empties, in the distorted cell with that orbital filled, since r²SCAN would spread it out, and moves with the valence-band top from r²SCAN to HSE06. It isn't known whether the defect can turn positive, since no starting structure put a second hole into the first one's distortion.", "At a charge of −1, it has 6 N at 2.12 to 2.18 Å, where Al had 6 N at 1.98 to 2.04 Å. At a charge of 0 the defect has the localised hole. 30% of its orbital is on one N, with 47% in all on three more N nearby. The first N's bond to C, of 1.23 Å, hardly changes, and its 2 bonds to Al, of 1.95 to 2.01 Å, lengthen by 0.06 Å.", "By these energies the crystal can't form from N₂ at 1000 K and 1 bar (−1.03 eV for N), so, of the growths that its competing phases allow, the one that needs the least of that gas is taken, whether or not it is the best. These energies put the crystal 64 meV per atom above its competing phases of other formulas, so it is taken as level with them, which narrows the chemical potentials' range or fixes them.", "At a charge of 0 the defect can capture an electron from the conduction-band bottom, which frees 3.18 eV. The atoms then move, by 1.2 amu^½ Å in mass-weighted distance, and give 0.67 eV to phonons, so the emission peaks at 2.51 eV. Of that relaxation, 0.32 eV is the correction for the cell's size, mostly for the ions' polarisation beyond it. The motion and its forces are only those within the cell. By the forces that set off that motion, the phonons' mean energy is 74 meV, and so the Huang–Rhys factor is 9.1. That makes the band 0.52 eV wide at half its height in the cold, and 0.56 eV at 300 K. The two states' parabolas cross 2.4 eV up, which is the classical barrier to capture without light. Any error in HSE06's gap passes into these energies. Stiff modes rule the phonons' mean energy, so the Huang–Rhys factor is a lower bound. The electron is taken from its band's edge, though by this method it first traps itself in this crystal, by perhaps 0.15 eV, which would lower the zero-phonon line by as much. In our tests in GaN, this method's emission peaks were 0.15 to 0.9 eV too low.", "By this method a hole also traps itself in the perfect crystal, by perhaps 0.24 eV, so no more than the rest of its depth binds it to the defect.", "With the Fermi level less than 1.62 eV below the conduction-band bottom its energy is below zero, so it would form until it had pushed the Fermi level back. No growth is in equilibrium with so unstable a crystal. Its own atoms' chemical potentials are on average 0.06 eV higher than those that are used, and one element's may be many times that, which would shift the formation energies, but not the levels.", "Only the nearest neighbours are listed, so longer bonds may be left out. HSE06 often makes so wide a gap too narrow, by a few tenths of an eV or, in the widest, by over 2 eV, so levels may lie further from one edge or both than is given, and one just inside the true gap may be missed. The edges' error also passes into the formation energies of charged states, and of those with a shallow or localised carrier."]}, "run_times": {"this_property": ["Our DFT code, r²SCAN single point (22 atoms, 49 k-points): 4 s on 4 vCPUs (AMD EPYC 9R45).", "Our DFT code, HSE06 single point with band energies (22 atoms, 25 k-points, bands at 2 k-points): 28 s on 16 vCPUs (AMD EPYC).", "Our DFT code, r²SCAN single point with band energies (22 atoms, 108 k-points, bands at 4 k-points): 8 s on 4 vCPUs (AMD EPYC).", "Our DFT code, r²SCAN DFPT Γ-point phonons, permittivity and Born charges with their ground state (22 atoms, 49 k-points, further k-points of its own for the field's response): 25 s on 16 vCPUs (AMD EPYC).", "pydefect, finite-size charge corrections, 13 runs: 2 to 3 s each on 4 vCPUs (AMD EPYC), summing to 33 s.", "Its runs, timed or not, include those on the perfect crystal, and any on an element, but not those behind its hull of competing phases."]}}